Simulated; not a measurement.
{"series": "recombinative desorption, as the cover of the other sites changes (reaction: F* + H* → HF(g); crystal: Ge; face: (001)-2×1; at neighbouring atoms of two dimers in one row (Ge–F and Sn–H))", "what_changes": "the cover of the other sites", "about": "These values are gathered from the members' own records, and the series may have further members that aren't given here. A pair of members is compared in the methods that have both. The methods disagree on it if two put it in opposite orders, each by more than any stated margin, and it's otherwise too close to tell if one is within that margin. Signs are counted likewise. A percentage is null where the mean size is within the margin. Agreement between methods doesn't show that they're right.", "quantities": [{"quantity": "the barrier from the lowest earlier minimum on the surface to the saddle, in eV", "methods_and_checks": [{"for": ["H"], "about": "Plane-wave PAW DFT on slabs in the DFT code, with no zero-point terms. A learned potential proposed the structures, r²SCAN+rVV10 converged them, and any other method is a single point on those. This sort of step missed our check against measurements. Against 6 measured barriers to the desorption of H₂ from Si, Ge and diamond, and of HCl and HBr from Ge, with zero-point terms added and the lowest of our mechanisms for each, r²SCAN+rVV10 was off by 0.33 eV on average (15% of their mean size), and too high in 4. On the same structures the error was 0.34 eV (15%) in HSE06-D3(BJ), 0.43 eV (19%) in rev-vdW-DF2, 0.49 eV (21%) in RPBE. Of 8 differences over 0.3 eV between those cases, r²SCAN+rVV10 had the right sign in 8, and was off by 0.63 eV (39%) on average. Most of the references rest on desorption peaks with an assumed prefactor, and are uncertain by about 15%. The largest misses, on diamond, are each for one mechanism. RPBE has no dispersion term, so can put a state that dispersion binds, as it does a large adsorbed molecule, far too high. The methods' agreement is therefore also counted without it. A value “on a cluster” is a hybrid's on the slab, corrected to the named method on a cluster that is cut from it, and so isn't independent of that hybrid's."}, {"for": ["none"], "about": "Plane-wave PAW DFT on slabs in the DFT code, with no zero-point terms. A learned potential proposed the structures, r²SCAN+rVV10 converged them, and any other method is a single point on those. This sort of step missed our check against measurements. Against 6 measured barriers to the desorption of H₂ from Si, Ge and diamond, and of HCl and HBr from Ge, with zero-point terms added and the lowest of our mechanisms for each, r²SCAN+rVV10 was off by 0.33 eV on average (15% of their mean size), and too high in 4. On the same structures the error was 0.34 eV (15%) in HSE06-D3(BJ), 0.43 eV (19%) in rev-vdW-DF2, 0.49 eV (21%) in RPBE. Of 8 differences over 0.3 eV between those cases, r²SCAN+rVV10 had the right sign in 8, and was off by 0.63 eV (39%) on average. Most of the references rest on desorption peaks with an assumed prefactor, and are uncertain by about 15%. The largest misses, on diamond, are each for one mechanism. RPBE has no dispersion term, so can put a state that dispersion binds, as it does a large adsorbed molecule, far too high. The methods' agreement is therefore also counted without it."}], "members": [{"member": "H", "r²SCAN+rVV10": 1.58, "HSE06-D3(BJ)": 1.68, "rev-vdW-DF2": 1.3, "RPBE": 1.4, "ωB97M-V on a cluster": 1.84}, {"member": "none", "r²SCAN+rVV10": 1.36, "HSE06-D3(BJ)": 1.44, "rev-vdW-DF2": 1.13, "RPBE": 1.2}], "agreement": {"margin": 0.03, "all methods but RPBE and ωB97M-V on a cluster": {"on_each_member's_sign": {"agree": 2, "disagree": 0}, "on_each_pair's_order": {"agree": 1, "disagree": 0}}, "all methods": {"on_each_member's_sign": {"agree": 2, "disagree": 0}, "on_each_pair's_order": {"agree": 1, "disagree": 0}}, "HSE06-D3(BJ) against r²SCAN+rVV10": {"on_each_member's_sign": {"agree": 2, "disagree": 0}, "on_each_pair's_order": {"agree": 1, "disagree": 0}, "mean_difference": 0.09, "mean_absolute_difference_as_percent_of_the_mean_size": 6.1, "mean_absolute_difference_in_changes_between_members_as_percent_of_their_mean_size": 9.1}, "rev-vdW-DF2 against r²SCAN+rVV10": {"on_each_member's_sign": {"agree": 2, "disagree": 0}, "on_each_pair's_order": {"agree": 1, "disagree": 0}, "mean_difference": -0.255, "mean_absolute_difference_as_percent_of_the_mean_size": 17.3, "mean_absolute_difference_in_changes_between_members_as_percent_of_their_mean_size": 22.7}, "RPBE against r²SCAN+rVV10": {"on_each_member's_sign": {"agree": 2, "disagree": 0}, "on_each_pair's_order": {"agree": 1, "disagree": 0}, "mean_difference": -0.17, "mean_absolute_difference_as_percent_of_the_mean_size": 11.6, "mean_absolute_difference_in_changes_between_members_as_percent_of_their_mean_size": 9.1}}}, {"quantity": "the largest rise on the whole way from the reactants to the products, any desorption included, in eV", "methods_and_checks": [{"for": ["H"], "about": "Plane-wave PAW DFT on slabs in the DFT code, with no zero-point terms. A learned potential proposed the structures, r²SCAN+rVV10 converged them, and any other method is a single point on those. This sort of step missed our check against measurements. Against 6 measured barriers to the desorption of H₂ from Si, Ge and diamond, and of HCl and HBr from Ge, with zero-point terms added and the lowest of our mechanisms for each, r²SCAN+rVV10 was off by 0.33 eV on average (15% of their mean size), and too high in 4. On the same structures the error was 0.34 eV (15%) in HSE06-D3(BJ), 0.43 eV (19%) in rev-vdW-DF2, 0.49 eV (21%) in RPBE. Of 8 differences over 0.3 eV between those cases, r²SCAN+rVV10 had the right sign in 8, and was off by 0.63 eV (39%) on average. Most of the references rest on desorption peaks with an assumed prefactor, and are uncertain by about 15%. The largest misses, on diamond, are each for one mechanism. RPBE has no dispersion term, so can put a state that dispersion binds, as it does a large adsorbed molecule, far too high. The methods' agreement is therefore also counted without it. A value “on a cluster” is a hybrid's on the slab, corrected to the named method on a cluster that is cut from it, and so isn't independent of that hybrid's."}, {"for": ["none"], "about": "Plane-wave PAW DFT on slabs in the DFT code, with no zero-point terms. A learned potential proposed the structures, r²SCAN+rVV10 converged them, and any other method is a single point on those. This sort of step missed our check against measurements. Against 6 measured barriers to the desorption of H₂ from Si, Ge and diamond, and of HCl and HBr from Ge, with zero-point terms added and the lowest of our mechanisms for each, r²SCAN+rVV10 was off by 0.33 eV on average (15% of their mean size), and too high in 4. On the same structures the error was 0.34 eV (15%) in HSE06-D3(BJ), 0.43 eV (19%) in rev-vdW-DF2, 0.49 eV (21%) in RPBE. Of 8 differences over 0.3 eV between those cases, r²SCAN+rVV10 had the right sign in 8, and was off by 0.63 eV (39%) on average. Most of the references rest on desorption peaks with an assumed prefactor, and are uncertain by about 15%. The largest misses, on diamond, are each for one mechanism. RPBE has no dispersion term, so can put a state that dispersion binds, as it does a large adsorbed molecule, far too high. The methods' agreement is therefore also counted without it."}], "members": [{"member": "H", "r²SCAN+rVV10": 1.62, "HSE06-D3(BJ)": 1.68, "rev-vdW-DF2": 1.3, "RPBE": 1.4, "ωB97M-V on a cluster": 1.84}, {"member": "none", "r²SCAN+rVV10": 1.36, "HSE06-D3(BJ)": 1.44, "rev-vdW-DF2": 1.13, "RPBE": 1.2}], "agreement": {"margin": 0.03, "all methods but RPBE and ωB97M-V on a cluster": {"on_each_member's_sign": {"agree": 2, "disagree": 0}, "on_each_pair's_order": {"agree": 1, "disagree": 0}}, "all methods": {"on_each_member's_sign": {"agree": 2, "disagree": 0}, "on_each_pair's_order": {"agree": 1, "disagree": 0}}, "HSE06-D3(BJ) against r²SCAN+rVV10": {"on_each_member's_sign": {"agree": 2, "disagree": 0}, "on_each_pair's_order": {"agree": 1, "disagree": 0}, "mean_difference": 0.07, "mean_absolute_difference_as_percent_of_the_mean_size": 4.7, "mean_absolute_difference_in_changes_between_members_as_percent_of_their_mean_size": 7.7}, "rev-vdW-DF2 against r²SCAN+rVV10": {"on_each_member's_sign": {"agree": 2, "disagree": 0}, "on_each_pair's_order": {"agree": 1, "disagree": 0}, "mean_difference": -0.275, "mean_absolute_difference_as_percent_of_the_mean_size": 18.5, "mean_absolute_difference_in_changes_between_members_as_percent_of_their_mean_size": 34.6}, "RPBE against r²SCAN+rVV10": {"on_each_member's_sign": {"agree": 2, "disagree": 0}, "on_each_pair's_order": {"agree": 1, "disagree": 0}, "mean_difference": -0.19, "mean_absolute_difference_as_percent_of_the_mean_size": 12.8, "mean_absolute_difference_in_changes_between_members_as_percent_of_their_mean_size": 23.1}}}, {"quantity": "the reaction energy, in eV", "methods_and_checks": [{"for": ["H"], "about": "Plane-wave PAW DFT on slabs in the DFT code, with no zero-point terms. A learned potential proposed the structures, r²SCAN+rVV10 converged them, and any other method is a single point on those. This sort of step missed our check against measurements. Against 6 measured barriers to the desorption of H₂ from Si, Ge and diamond, and of HCl and HBr from Ge, with zero-point terms added and the lowest of our mechanisms for each, r²SCAN+rVV10 was off by 0.33 eV on average (15% of their mean size), and too high in 4. On the same structures the error was 0.34 eV (15%) in HSE06-D3(BJ), 0.43 eV (19%) in rev-vdW-DF2, 0.49 eV (21%) in RPBE. Of 8 differences over 0.3 eV between those cases, r²SCAN+rVV10 had the right sign in 8, and was off by 0.63 eV (39%) on average. Most of the references rest on desorption peaks with an assumed prefactor, and are uncertain by about 15%. The largest misses, on diamond, are each for one mechanism. RPBE has no dispersion term, so can put a state that dispersion binds, as it does a large adsorbed molecule, far too high. The methods' agreement is therefore also counted without it. A value “on a cluster” is a hybrid's on the slab, corrected to the named method on a cluster that is cut from it, and so isn't independent of that hybrid's."}, {"for": ["none"], "about": "Plane-wave PAW DFT on slabs in the DFT code, with no zero-point terms. A learned potential proposed the structures, r²SCAN+rVV10 converged them, and any other method is a single point on those. This sort of step missed our check against measurements. Against 6 measured barriers to the desorption of H₂ from Si, Ge and diamond, and of HCl and HBr from Ge, with zero-point terms added and the lowest of our mechanisms for each, r²SCAN+rVV10 was off by 0.33 eV on average (15% of their mean size), and too high in 4. On the same structures the error was 0.34 eV (15%) in HSE06-D3(BJ), 0.43 eV (19%) in rev-vdW-DF2, 0.49 eV (21%) in RPBE. Of 8 differences over 0.3 eV between those cases, r²SCAN+rVV10 had the right sign in 8, and was off by 0.63 eV (39%) on average. Most of the references rest on desorption peaks with an assumed prefactor, and are uncertain by about 15%. The largest misses, on diamond, are each for one mechanism. RPBE has no dispersion term, so can put a state that dispersion binds, as it does a large adsorbed molecule, far too high. The methods' agreement is therefore also counted without it."}], "members": [{"member": "H", "r²SCAN+rVV10": 1.62, "HSE06-D3(BJ)": 1.48, "rev-vdW-DF2": 1.18, "RPBE": 1.0, "ωB97M-V on a cluster": 1.7}, {"member": "none", "r²SCAN+rVV10": 1.06, "HSE06-D3(BJ)": 0.84, "rev-vdW-DF2": 0.72, "RPBE": 0.48}], "agreement": {"margin": 0.03, "all methods but RPBE and ωB97M-V on a cluster": {"on_each_member's_sign": {"agree": 2, "disagree": 0}, "on_each_pair's_order": {"agree": 1, "disagree": 0}}, "all methods": {"on_each_member's_sign": {"agree": 2, "disagree": 0}, "on_each_pair's_order": {"agree": 1, "disagree": 0}}, "HSE06-D3(BJ) against r²SCAN+rVV10": {"on_each_member's_sign": {"agree": 2, "disagree": 0}, "on_each_pair's_order": {"agree": 1, "disagree": 0}, "mean_difference": -0.18, "mean_absolute_difference_as_percent_of_the_mean_size": 13.4, "mean_absolute_difference_in_changes_between_members_as_percent_of_their_mean_size": 14.3}, "rev-vdW-DF2 against r²SCAN+rVV10": {"on_each_member's_sign": {"agree": 2, "disagree": 0}, "on_each_pair's_order": {"agree": 1, "disagree": 0}, "mean_difference": -0.39, "mean_absolute_difference_as_percent_of_the_mean_size": 29.1, "mean_absolute_difference_in_changes_between_members_as_percent_of_their_mean_size": 17.9}, "RPBE against r²SCAN+rVV10": {"on_each_member's_sign": {"agree": 2, "disagree": 0}, "on_each_pair's_order": {"agree": 1, "disagree": 0}, "mean_difference": -0.6, "mean_absolute_difference_as_percent_of_the_mean_size": 44.8, "mean_absolute_difference_in_changes_between_members_as_percent_of_their_mean_size": 7.1}}}]}